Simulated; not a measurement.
{"formula": "Ba2BiTaO6", "space_group": "C2/m", "property": "self-trapping of a carrier as a small polaron", "of": {"carrier": "hole"}, "method": {"name": "r²SCAN supercell at one k-point, searched from several distortions in PBEsol, with the carrier's self-interaction avoided by taking its energy from an orbital of the distorted, neutral cell and its forces from a run with a twentieth of it, and corrected for the cell's size", "program": "VASP 6.6.1, with our DFT code for the permittivities, and pydefect 0.10.1 for the correction", "known_error": "In 34 cases in oxides and halides, of which only three were free holes, it agreed with measurement on whether a carrier traps itself."}, "notes": ["The values leave out spin–orbit coupling.", "The remaining notes are on the crystal's structure and ground state.", "With spin–orbit coupling a gap in r²SCAN is usually too narrow, so it needn't be nearer the real one than the gap without."], "caution": "Some of these results are doubtful; see the notes after them.", "structure": {"cell": {"a": 10.462, "b": 6.046, "c": 6.11, "beta": 125.29}, "sites": [["Ba", "4i", 0.2488, 0, 0.7442], ["Bi", "2a", 0, 0, 0], ["Ta", "2d", 0, 0.5, 0.5], ["O", "4i", 0.2712, 0, 0.2073], ["O", "8j", 0.0347, 0.2678, 0.3073]], "relaxed_in": "r²SCAN", "starting_structure": "a calculated one from the Materials Project"}, "values": {"trapping_energy_eV": null}, "ground_state": {"method": "r²SCAN", "program": "our DFT code", "energy_above_hull_meV_per_atom": 10, "magnetic_order": "none"}, "notes_on_the_results": {"notes": ["The perfect crystal gains by a distortion that a defect or a carrier set off in another calculation, so it is probably unstable at 0 K, and these numbers are for the undistorted form.", "The supercell has 60 atoms, and its images lie 10.5 Å apart. In that cell, at one mean-value k-point, away from Γ, VASP relaxed four starting distortions with PBEsol, and then with r²SCAN the lowest that stayed localised. In r²SCAN, at that k-point, the undistorted cell's highest filled orbital is 73% on O, 20% on Bi and 7% on Ta, counting only what lies within spheres about the atoms. The hole's level is the energy of the highest filled orbital of the distorted, neutral cell.", "The numbers below aren't settled, and the hole may not be trapped at all, since it is spread over many atoms, and bound only by the correction for the cell's size.", "The hole traps itself, and gains 0.34 eV over a free one at the valence-band top. Its level lies 1.21 eV above that edge, and the distortion costs 0.87 eV of that. In this small cell the hole is on the verge of spreading out, so these numbers are for the lowest-energy structure in which it stayed localised. The true polaron may be a little wider, with a slightly different energy, and its level's depth is less certain than usual.", "23% of its orbital is on one Bi, with 54% in all on six O nearby. The Bi's 6 bonds to O, of 2.34 Å, shorten by 0.08 Å.", "These energies already include pydefect's correction for the cell's small size, mostly for the ions' polarisation beyond it. It lowers the hole's energy by 0.41 eV and deepens its level by 0.72 eV, but those parts depend on the supercell, and only the totals belong to the crystal. The correction uses a high-frequency permittivity of 5.1 to 5.2 by axis, and a static permittivity of 86 to 122 by axis.", "Hopping barrier: not settled, since the carrier's equivalent sites lie too far apart for this cell.", "The remaining notes are on the crystal's structure and ground state.", "Without spin–orbit coupling, a wide gap in r²SCAN of an oxide of Bi is typically within about 10% of the measured edge of absorption."]}, "run_times": {"this_property": ["Our DFT code, r²SCAN single point (10 atoms, 4×4×4 k-mesh): 7 s on 4 vCPUs (AMD EPYC).", "Our DFT code, r²SCAN DFPT Γ-point phonons, permittivity and Born charges with their ground state (10 atoms, 105 k-points, further k-points of its own for the field's response): 30 s on 16 vCPUs (AMD EPYC).", "Our DFT code, r²SCAN DFPT Γ-point phonons with their ground state (10 atoms, 7×7×7 k-mesh): 33 s on 16 vCPUs (AMD EPYC).", "pydefect, finite-size charge corrections, 5 runs: 2 s each on 4 vCPUs (Intel Xeon), summing to 10 s."]}}